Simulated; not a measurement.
{"formula": "Sc2In4O9", "space_group": "P-3c1", "property": "Seebeck coefficient against doping and temperature", "of": {"carriers": "holes"}, "method": {"name": "Boltzmann equation at a constant relaxation time, on HSE06's bands with spin–orbit coupling, as our own script fitted them to its levels and r²SCAN's", "program": "The DFT code and BoltzTraP2 26.3.1", "known_error": "In our only tests with gaps over 1 eV in r²SCAN, on three oxides and TiCoSb, whose gaps reach 2.2 eV, it fell short of all 14 measured coefficients, typically by a third. Our checks add no k-points between the lines that a note describes, so a value can occasionally be off by several times what they show, above all where many bands cross near an edge, as in a supercell."}, "notes": ["Each mass is that of one parabolic band with as many holes and the same conductivity or Seebeck coefficient.", "The values without an axis are for grains of all orientations side by side.", "While one sign of carrier conducts, the coefficient depends on how the relaxation time changes with energy, and not on its length. The second set of values has scattering in proportion to the density of states, which in doped crystals missed measurements by more, nearly always falling short, and sometimes had the wrong sign.", "The highest power factor is sought among the dopings of 10¹⁷ to 10²¹ per cm³ that give the coefficient the carriers' own sign, and leave the Fermi level within 0.5 eV of the gap.", "Doping only moves the Fermi level in the static crystal's bands, which is crude at 10²¹ per cm³. Phonon drag and polarons are left out, and whether the crystal can be so doped or so heated isn't calculated.", "The remaining notes are on the crystal's structure and ground state.", "The gap in r²SCAN is typically 20 to 30% too narrow, by our tests."], "structure": {"cell": {"a": 5.441, "c": 14.524}, "sites": [["Sc", "4c", 0, 0, 0.1448], ["In", "4d", "1/3", "2/3", 0.0233], ["In", "4d", "1/3", "2/3", 0.3096], ["O", "6f", 0.2903, 0, 0.25], ["O", "12g", 0.0359, 0.3604, 0.9161]], "relaxed_in": "r²SCAN", "starting_structure": "a calculated one from the Alexandria database"}, "values": {"net_doping_per_cm3": [1e+18, 1e+19, 1e+20, 1e+21], "seebeck_coefficient_microvolt_per_K": {"300 K": [635, 438, 253, 121], "600 K": [778, 580, 384, 202], "900 K": [844, 646, 448, 256]}, "seebeck_coefficient_with_scattering_by_density_of_states_microvolt_per_K": {"300 K": [550, 353, 163, 0], "600 K": [674, 476, 279, 93], "900 K": [746, 547, 349, 157]}, "seebeck_coefficient_by_axis_microvolt_per_K": {"a": {"300 K": [632, 435, 248, 116], "600 K": [775, 577, 380, null], "900 K": [840, 642, 444, null]}, "c": {"300 K": [645, 448, 263, null], "600 K": [null, null, null, null], "900 K": [null, null, null, null]}}, "conductivity_over_relaxation_time_1e18_per_ohm_m_s": {"300 K": [0.015, 0.15, 1.4, null], "600 K": [0.007, 0.069, null, null], "900 K": [null, null, null, null]}, "conductivity_over_relaxation_time_by_axis_1e18_per_ohm_m_s": {"a": {"300 K": [0.016, 0.16, 1.5, 9.6], "600 K": [0.0073, 0.073, 0.71, null], "900 K": [0.0046, 0.046, 0.45, null]}, "c": {"300 K": [0.012, 0.12, 1.2, null], "600 K": [null, null, null, null], "900 K": [null, null, null, null]}}, "fermi_level_below_the_valence_band_top_eV": {"300 K": [-0.12, -0.06, 0.0, 0.08], "600 K": [-0.34, -0.22, -0.1, 0.03], "900 K": [-0.59, -0.41, -0.23, -0.05]}, "conductivity_mass_in_electron_masses": {"300 K": [1.9, 1.9, 2.0, null], "600 K": [4.0, 4.1, null, null], "900 K": [null, null, null, null]}, "seebeck_mass_in_electron_masses": {"300 K": [3.0, 3.0, 3.2, 4.6], "600 K": [4.5, 4.5, 4.6, 4.9], "900 K": [5.0, 5.0, 5.1, 5.1]}, "highest_power_factor_over_relaxation_time_1e10_W_per_m_K2_s": {"300 K": null, "600 K": null, "900 K": null}, "doping_at_that_power_factor_per_cm3": {"300 K": null, "600 K": null, "900 K": null}, "seebeck_coefficient_at_that_power_factor_microvolt_per_K": {"300 K": null, "600 K": null, "900 K": null}, "gap_of_these_bands_eV": 4.01}, "ground_state": {"method": "r²SCAN", "program": "dft", "energy_above_hull_meV_per_atom": 41, "magnetic_order": "none"}, "notes_on_the_results": {"notes": ["The bands are r²SCAN's, corrected by a fit to HSE06's own levels at 33 k-points. Near the edges the fit misses a point that is left out of it by about 4 meV, on average.", "The bands have a gap of 4.01 eV, against a gap of 3.06 eV in r²SCAN with spin–orbit coupling.", "The sums count the calculated bands' states within 1.2 eV of the band edges, with BoltzTraP2's limit on the Fermi function's argument (fd._FD_XMAX) set to 60. For the second set, our script finds the mean squared velocity at each energy in bins of 0.005 meV, on up to eight randomly shifted k-meshes.", "BoltzTraP2 interpolated the bands from 638 k-points that symmetry leaves distinct, and misses further points near the edges by about 1 meV. The crystal's lattice planes lie up to 14.5 Å apart, so each k-point near a band edge was put on a line of 16 across the zone, at right angles to those planes. As a check, the sums were repeated with lines of half as many, and with a Fourier series that is smoother from one line to the next, each time with other random shifts. That changes the given tables of Seebeck coefficients and conductivities by 5% or less, with a coefficient's size taken as at least 86 μV/K and at most 500. Any that it changes by over 5%, or doesn't give, is null, as is an axis's coefficient wherever its conductivity is. So is any mass or power factor that rests on one, or itself changes by over 10%, or whose best doping isn't settled."]}, "run_times": {"this_property": ["r²SCAN+SOC single point with band energies, 5 runs (30 atoms, 36 k-points): from 12 s (bands at 3 k-points) to 41 s (bands at 41 k-points) on 16 vCPUs (AMD EPYC), summing to 2.5 min.", "Gaussian-process model of a hybrid's correction to the bands, 3 runs: 1 to 2 s each on 4 vCPUs (Intel Xeon), summing to 4 s.", "HSE06+SOC single point with band energies, 5 runs (30 atoms, 9 k-points, bands at 6 k-points, light settings): 1.8 to 2.2 min each on 32 vCPUs (AMD EPYC), summing to 9.7 min.", "r²SCAN+SOC single point with band energies, 9 runs (30 atoms, 36 k-points): from 46 s to 3.6 min (both of those: bands at 62 k-points) on 16 vCPUs (Intel Xeon), summing to 18 min.", "BoltzTraP2, band interpolation and Boltzmann transport, 3 runs (30 atoms, 22 bands): from 17 s (326 irreducible k-points) to 35 s (638 irreducible k-points) on 4 vCPUs (AMD EPYC), summing to 79 s.", "Together these used 11 vCPU-hours."]}}